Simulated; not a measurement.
{"formula": "Hf2Rh2SbAs", "space_group": "Pm", "property": "effective masses", "method": {"name": "r²SCAN without spin–orbit coupling or phonons, as the bare bands' conductivity masses, averaged over each edge's carriers at 300 K", "program": "The DFT code and BoltzTraP2 26.3.1", "known_error": "We have no test on the edges of a gap that may lie between d levels, whose masses depend strongly on the functional."}, "notes": ["A carrier's mass is the harmonic mean over directions.", "The distance to the next band is the least at one k-point, among the states within 0.1 eV of the edge."], "caution": "The crystal's structure or ground state is in some doubt; see the notes after the results.", "values": {"electron_mass_mₑ": 0.67, "electron_masses_by_direction_mₑ": {"along b": 0.46, "at 2° from [10−1]": 0.57, "at 2° from [101]": 1.9}, "electron_density_of_states_mass_mₑ": 0.85, "effective_density_of_conduction_states_at_300_K_per_cm3": 2e+19, "conduction_bottom_at": "Γ", "distance_to_the_next_conduction_band_eV": 0.2, "hole_mass_mₑ": 0.46, "hole_masses_by_direction_mₑ": {"along b": 0.42, "at 12° from the normal to the bc plane": 0.45, "at 12° from c": 0.51}, "hole_density_of_states_mass_mₑ": 1.4, "effective_density_of_valence_states_at_300_K_per_cm3": 3.9e+19, "valence_top_at": "Γ", "distance_to_the_next_valence_band_eV": 0.0}, "structure": {"cell": {"a": 10.668, "b": 4.356, "c": 10.671, "beta": 109.49}, "sites": [["Hf", "1a", 0, 0, 0], ["Hf", "1a", 0.2431, 0, 0.7516], ["Hf", "1a", 0.4938, 0, 0.4886], ["Hf", "1a", 0.7483, 0, 0.247], ["Hf", "1b", 0.1208, 0.5, 0.3655], ["Hf", "1b", 0.3688, 0.5, 0.1232], ["Hf", "1b", 0.6267, 0.5, 0.8769], ["Hf", "1b", 0.869, 0.5, 0.6212], ["Rh", "1a", 0.2441, 0, 0.9992], ["Rh", "1a", 0.4968, 0, 0.7473], ["Rh", "1a", 0.7417, 0, 0.4922], ["Rh", "1a", 0.9974, 0, 0.2436], ["Rh", "1b", 0.1198, 0.5, 0.6255], ["Rh", "1b", 0.3693, 0.5, 0.3664], ["Rh", "1b", 0.6256, 0.5, 0.1268], ["Rh", "1b", 0.877, 0.5, 0.8765], ["Sb", "1a", 0.4968, 0, 0.9988], ["Sb", "1a", 0.7471, 0, 0.747], ["Sb", "1a", 0.9963, 0, 0.4962], ["Sb", "1b", 0.3708, 0.5, 0.6214], ["As", "1a", 0.2454, 0, 0.2452], ["As", "1b", 0.1211, 0.5, 0.8738], ["As", "1b", 0.6204, 0.5, 0.3701], ["As", "1b", 0.8731, 0.5, 0.1223]], "relaxed_in": "r²SCAN", "starting_structure": "a calculated one from the Open Quantum Materials Database"}, "ground_state": {"method": "r²SCAN", "program": "dft", "energy_above_hull_meV_per_atom": 17, "magnetic_order": "none"}, "notes_on_the_results": {"notes": ["Two bands meet at the valence top, to within 5 meV.", "The remaining notes are on the crystal's structure and ground state.", "Without spin–orbit coupling, a narrow gap in r²SCAN of a compound of Sb, Te, Hg or Tl can be too wide as well as too narrow."]}, "run_times": {"this_property": ["r²SCAN single point with band energies, 6 runs (24 atoms, 24 k-points): from 46 s (bands at 39 k-points) to 9.6 min (bands at 320 k-points) on 16 vCPUs, summing to 29 min.", "BoltzTraP2, band interpolation and Boltzmann transport (24 atoms, 7 bands, 785 irreducible k-points): 27 s on 4 vCPUs (AMD EPYC).", "Together these used 7.7 vCPU-hours."]}}